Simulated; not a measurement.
{"material": "amorphous Ta₆₉Hf₃₁ oxide", "family": "optical oxide films and glasses", "design": {"base": "Ta", "second": "Hf", "second_percent": 31, "third": null, "third_percent": 0, "fourth": null, "fourth_percent": 0}, "nominal_atomic_percent": {"Hf": 9.27, "O": 70.1, "Ta": 20.63}, "method": "The learned potential PET-MAD-S 1.6 cooled 6 melts of about 97 atoms (starting temperature 4300 to 4500 K) at 95 to 99 K/ps, with its pressure corrected to DFT's, to 45% of their starting temperature, and then to 300 K in a few ps. r²SCAN+rVV10 then relaxed each glass's atoms and volume at 0 K. Springs kept the hot anions from pairing. So fast a quench leaves more disorder than a real glass has, and the composition may really crystallise or unmix. VASP then calculated the cells in r²SCAN+rVV10 at one k-point, without spin. A cell counts as relaxed if no force is over 0.15 eV/Å. A learned potential proposes how the ions follow a strain or a field, and directions in which it slides are pinned. That can leave one cell's modulus a fifth too high. The moduli are Voigt's averages, an upper bound. Neighbours are counted within 1.32 times the cation's usual distance to its three nearest anions, and their means are over the cations. The mean bond length averages each kind of bond's median. The formation energy is from the elements' crystals and molecules, whose runs had their own cutoff and k-meshes, with no correction. The electrons' responses are plain r²SCAN's. The spectrum is of independent electrons on a finer mesh, with the empty bands raised by HSE06's shift. Tauc's line is fitted where α is 30,000 to 200,000 per cm, and no gap is given where it ends well below the cells' lowest transitions. The index is at 633 nm, from ε∞ in a finite field, with that spectrum's dispersion.", "check_against_measurements": {"summary": "Against measurements on dense films and bulk glasses of oxides and oxynitrides, this method's mean error, and its root-mean-square error in a change, were: density 1% low and 5% (45 cases); Young's modulus 18% low and 21% (29 cases); index 1% high and 3% (34 cases); dielectric constant κ 3% low and 37% (76 cases); Tauc gap 13% low and 23% (31 cases, and 1 with no value). Over amorphous materials of all sorts, they were 1% high and 2% for 50 bond lengths, and 1% high and 13% for 53 coordination numbers. No formation energy or thermal conductivity was compared.", "properties": {"density": {"bar": "met", "least_change_taken_as_resolved": "12%"}, "Young's modulus": {"bar": "missed, with an error in a change of 21% (23% among films), against a bar of 11% and 64% for predicting no change", "least_change_taken_as_resolved": "26%"}, "refractive index": {"bar": "missed, with an error in a change of 4.1% among films, against a bar of 3.5% and 19% for predicting no change", "least_change_taken_as_resolved": "7%"}, "dielectric constant κ": {"bar": "missed, with an error in a change of 37% (45% among films), against a bar of 15% and 90% for predicting no change", "least_change_taken_as_resolved": "57%"}, "Tauc gap": {"bar": "missed, with an error in a change of 23%, against a bar of 9% and 39% for predicting no change", "least_change_taken_as_resolved": "26%"}, "mean bond length": {"bar": "missed, with an error in a change of 2.7% among films, against a bar of 2% and 22% for predicting no change", "least_change_taken_as_resolved": "4%"}, "mean coordination number": {"bar": "missed, with an error in a change of 13% (15% among films), against a bar of 10% and 69% for predicting no change", "least_change_taken_as_resolved": "17%"}}}, "density_g_per_cm3": {"mean": 7.885, "standard_error": 0.134, "cells": 6}, "youngs_modulus_gpa": {"mean": 89.031, "standard_error": 3.879, "cells": 6}, "refractive_index": {"mean": 2.056, "standard_error": 0.022, "cells": 4}, "static_dielectric_constant": {"mean": 16.402, "standard_error": 0.674, "cells": 4}, "tauc_gap_ev": {"mean": 4.869, "standard_error": 0.035, "cells": 4}, "mean_coordination": {"mean": 5.805, "standard_error": 0.042, "cells": 6}, "mean_bond_length_angstrom": {"mean": 2.008, "standard_error": 0.004, "cells": 6}, "formation_energy_ev_per_atom": {"mean": -3.21, "standard_error": 0.006, "cells": 6}, "reuss_lower_bound_on_youngs_modulus_gpa": 68.712, "neighbours": {"Hf": {"O": {"number": 6.222, "median_distance_angstrom": 2.102}}, "O": {"Hf": {"number": 0.824, "median_distance_angstrom": 2.102}, "Ta": {"number": 1.652, "median_distance_angstrom": 1.961}}, "Ta": {"O": {"number": 5.617, "median_distance_angstrom": 1.961}}}, "spectrum": {"note": "Near and below the gap it includes the defect states that so fast a quench leaves.", "photon_energy_ev": [3.9, 4.4, 4.9, 5.4, 5.9, 6.4, 6.9, 7.4, 7.9], "epsilon_2": [0.0, 0.0, 0.046, 0.7, 2.396, 4.05, 5.065, 5.249, 4.943]}, "notes_on_the_results": {"remarks": ["HSE06's highest filled and lowest empty levels at Γ, which may be a defect's, lie 4.80, 4.93, 4.88, 4.55 eV apart in the cells. It puts the six levels on each side of the gap 1.07 eV further apart, on average, than r²SCAN does.", "Tauc's line is fitted to the cells' mean r²SCAN spectrum of independent electrons, raised by that much, where α is 30,000 to 200,000 cm⁻¹. α first reaches 10,000 cm⁻¹ at 5.00 eV and 100,000 cm⁻¹ at 5.50 eV.", "The cells' own indices are 2.032, 2.043, 2.028, 2.120, and those cells' mean density is 7.814 g/cm³."]}, "run_times": ["melt and quench on the learned potential PET-MAD-S 1.6 (with VASP's single points, to correct its pressure), 6 runs (97 atoms): 4,912 to 7,134 s each on 4 vCPUs (AMD EPYC, Intel Xeon).", "r²SCAN+rVV10 relaxation in VASP, 6 runs (97 atoms): 386 to 2,500 s each on 16 vCPUs (AMD EPYC, Intel Xeon).", "r²SCAN response to a field in VASP, 4 runs (97 atoms): 1,251 to 3,382 s each on 16 vCPUs (AMD EPYC, Intel Xeon).", "r²SCAN+rVV10 force constants in VASP, 4 runs (97 atoms): 611 to 1,064 s each on 16 vCPUs (AMD EPYC, Intel Xeon).", "r²SCAN+rVV10 elastic constants in VASP, 6 runs (97 atoms): 886 to 1,216 s each on 16 vCPUs (AMD EPYC, Intel Xeon).", "HSE06 levels in VASP, 4 runs (97 atoms): 233 to 316 s each on 16 vCPUs (AMD EPYC).", "r²SCAN optical spectrum in VASP, 4 runs (97 atoms): 556 to 943 s each on 16 vCPUs (AMD EPYC, Intel Xeon).", "r²SCAN response to a field in VASP (again, by damped steps, as the Born charges had missed their sum rule), 2 runs (97 atoms): 3,690 to 4,191 s each on 16 vCPUs (AMD EPYC)."]}